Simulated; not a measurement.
{"formula": "RbMnW2O8", "space_group": "C2/m", "property": "relaxed structure and formation energy", "method": {"name": "r²SCAN+U (U = 1.7 eV on Mn and 3 eV on W)", "program": "dft", "known_error": "On oxides and halides with a U in our tests, it missed measured formation enthalpies by 0.03 eV per atom and volumes by 1% on average. Its competing phases and elements may have used any of our builds. Put on one zero, their energies agreed within 0.13 meV per atom in nine of ten, but about one magnetic run in fifty ended in another state."}, "notes": ["The values with spin–orbit coupling rest on a further run, with no atom moved and the spins started along c. All the others leave it out.", "The hull is built from a list of measured and predicted phases of these elements, in the same method. Most of those were relaxed by a learned potential and then loosely by DFT, which in a few left the potential's cell as it was.", "The energies of the metals with a U, and of O₂, F₂ and Cl₂, each have a shift that is fitted to measured formation enthalpies.", "A label such as O1 counts that element's sites, in the structure's order.", "The formation energy is relative to bcc Rb, Mn's fitted energy, W's fitted energy and O₂'s fitted energy.", "Our list of phases has no other structure of this formula, so none was compared.", "Its gap is called direct or indirect in the zone of the magnetic cell, which is twice as large as the crystal's primitive cell and folds its bands.", "The formation energy isn't corrected for spin–orbit coupling.", "In our tests on oxides, the gap in r²SCAN with a U missed measured ones by 0.5 eV on average, and was about as often too wide as too narrow.", "r²SCAN+U can choose the wrong magnetic order, or give one to a crystal that really has none."], "caution": "Some of these results are doubtful; see the notes after them.", "structure": {"cell": {"a": 10.09, "b": 5.652, "c": 7.447, "beta": 93.13}, "sites": [["Rb", "2a", 0, 0, 0], ["Mn", "2c", 0, 0, 0.5], ["W", "4i", 0.3395, 0, 0.2675], ["O", "4i", 0.177, 0, 0.3431], ["O", "4i", 0.33, 0, 0.0335], ["O", "8j", 0.072, 0.2369, 0.6598]], "relaxed_in": "r²SCAN+U (U = 1.7 eV on Mn and 3 eV on W)", "before_relaxation": {"source": "a calculated one from the Open Quantum Materials Database", "space_group": "C2/m", "cell": {"a": 9.978, "b": 5.651, "c": 7.185, "beta": 92.23}, "sites": [["Rb", "2a", 0, 0, 0], ["Mn", "2c", 0, 0, 0.5], ["W", "4i", 0.338, 0, 0.2554], ["O", "4i", 0.1699, 0, 0.3284], ["O", "4i", 0.3355, 0, 0.01], ["O", "8j", 0.0757, 0.236, 0.6632]]}}, "values": {"formation_energy_eV_per_atom": -2.174, "energy_above_hull_meV_per_atom": 58, "band_gap_eV": 1.93, "gap_is_direct": true, "least_direct_gap_eV": 1.93, "density_g_per_cm3": 4.98, "volume_Å3_per_atom": 17.67, "magnetic_order": "antiferromagnetic", "kind_of_order_is_decided_in_this_method": true, "net_moment_μB_per_formula_unit": 0.0, "band_gap_with_spin_orbit_eV": 1.93, "dimensions_of_bonding": 3, "is_polar": false, "nearest_neighbours_Å": {"W–O": 1.74, "Mn–O": 1.91, "Rb–O": 2.99}, "neighbours": {"Rb": "12 O at 2.99 to 3.33 Å", "Mn": "6 O (4 at 1.91 and 2 at 2.19 Å) [MnO₆ octahedron, uneven bonds]", "W": "4 O (1 at 1.74, 1 at 1.76 and 2 at 1.80 Å) [WO₄ tetrahedron]", "O1": "1 W at 1.76 Å, 1 Mn at 2.19 Å (W–O–Mn 166°) and 1 Rb at 3.04 Å", "O2": "1 W at 1.74 Å and 3 Rb (2 at 3.32 and 1 at 3.33 Å)", "O3": "1 W at 1.80 Å, 1 Mn at 1.91 Å (W–O–Mn 159°) and 1 Rb at 2.99 Å"}, "shortest_distances_of_other_pairs_Å": {"Mn–W": 3.65, "Rb–Mn": 3.72, "Rb–W": 3.86}, "lowest_mixture_of_other_formulas": [{"formula": "Rb2W4O13", "space_group": "P1", "share_of_atoms": 0.504, "formation_energy_eV_per_atom": -2.284, "structure_is_by_analogy": true}, {"formula": "MnWO4", "space_group": "P2/c", "share_of_atoms": 0.227, "formation_energy_eV_per_atom": -2.255, "structure_is_from": "the Materials Project"}, {"formula": "RbMn6O12", "space_group": "P-1", "share_of_atoms": 0.144, "formation_energy_eV_per_atom": -1.944, "structure_is_from": "the Materials Project"}, {"formula": "Rb2W2O7", "space_group": "P2_1/c", "share_of_atoms": 0.125, "formation_energy_eV_per_atom": -2.314, "structure_is_from": "the Materials Project"}], "energy_above_that_mixture_meV_per_atom": 58}, "notes_on_the_results": {"notes": ["DFT reaches this structure both by itself and after a learned potential has taken the relaxation's first steps. No distortion of lower symmetry was looked for, except any that an order of spins or orbitals brings, so the crystal may be unstable against one.", "Through its 6 O, Mn shares corners with 6 W. Through its 4 O, W shares corners with 3 Mn. That count leaves out Rb.", "Occupations of the d shells' natural orbitals, out of 1 for each spin, with U = 1.7 eV on Mn and 3 eV on W: Mn, majority 0.99 × 3, 0.98, 0.39 and minority 0.23, 0.13, 0.09, 0.07, 0.06; W, 0.39, 0.38 × 2, 0.36 × 2 in both spins.", "The electrons with a U may settle in several states, and this is the lowest that a search found in this cell."]}, "run_times": {"relaxation_and_ground_state": ["The learned potential PET-OMat, first guess at the structure, which DFT may not use (12 atoms): 9 s on 4 vCPUs (Intel Xeon).", "r²SCAN+U single point, 12 runs (spin-polarised): from 12 s (12 atoms, 48 k-points, light settings) to 38 s (24 atoms, 24 k-points, light settings) on 4 vCPUs (Intel Xeon), summing to 4.2 min.", "r²SCAN+U single point, 5 runs (spin-polarised): from 11 s (24 atoms, 25 k-points, light settings) to 48 s (24 atoms, 90 k-points) on 16 vCPUs (Intel Xeon), summing to 98 s.", "r²SCAN+U search for the lowest filling of the orbitals, 3 runs (spin-polarised, light settings): from 7 s to 41 s (both of those: 12 atoms, 18 k-points) on 4 vCPUs, summing to 78 s.", "r²SCAN+U relaxation, 2 runs (12 atoms, spin-polarised): 13 s (36 k-points, 6 steps) and 30 s (48 k-points, 8 steps) on 16 vCPUs (Intel Xeon).", "r²SCAN+U single point with band energies, 3 runs (24 atoms, spin-polarised): from 20 s (18 k-points, bands at 13 k-points) to 65 s (90 k-points, bands at 46 k-points) on 16 vCPUs, summing to 2.5 min.", "r²SCAN+U+SOC single point with band energies (24 atoms, 18 k-points, bands at 13 k-points): 88 s on 16 vCPUs (Intel Xeon).", "Together these used 2.1 vCPU-hours."]}}